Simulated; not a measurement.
{"formula": "SrSI", "space_group": "C2/m", "property": "refractive index and optical absorption", "method": {"name": "r²SCAN+rVV10 by independent particles, moved to HSE06's gap, without excitons, local fields, phonons or spin–orbit coupling", "program": "dft", "known_error": "In our tests on 54 crystals with direct gaps over 1.2 eV, it missed the refractive index measured below the gap by 3% on average, while Abbe numbers were about a quarter too high, and absorption near the edge was often only half the measured."}, "notes": ["Local fields would lower the index and the absorption most for light polarised perpendicular to its layers. In our tests on four layered semiconductors, that index less the one within the layers was 0.2 to 0.6 too high, so a large birefringence may be half the real one, and a small one many times too small or of the wrong sign. If p, d or f levels of I form a band edge, spin–orbit coupling mixes them, which can brighten a weak or forbidden transition, though not one that parity forbids, and can shrink the spread between polarisations.", "The onsets share the error of HSE06's gap. In our tests on 150 semiconductors to which it gave 1 to 4 eV, HSE06 missed the measured gap by 0.3 eV on average, and was up to about 1 eV too narrow in ionic ones.", "Coordinates of k are in the reciprocal axes of the conventional cell.", "The remaining notes are on the crystal's structure and ground state.", "The gap in r²SCAN+rVV10 is typically 20 to 30% too narrow, by our tests."], "structure": {"cell": {"a": 7.777, "b": 5.173, "c": 10.979, "beta": 104.99}, "sites": [["Sr", "4i", 0.1665, 0, 0.3176], ["S", "4i", 0.4376, 0, 0.5757], ["I", "4i", 0.254, 0, 0.8465]], "relaxed_in": "r²SCAN+rVV10", "starting_structure": "a calculated one from the Alexandria database"}, "values": {"refractive_index_at_long_wavelengths": 2.0, "electronic_permittivity": 3.98, "refractive_index_at_589_nm": 2.07, "refractive_index_at_589_nm_by_polarisation": {"along b": 1.96, "at 40° from a": 1.96, "at 25° from c": 2.26}, "birefringence_at_long_wavelengths": 0.24, "birefringence_at_589_nm": 0.299, "abbe_number": 19, "onset_of_direct_absorption_at_1_per_μm_eV": 3.79, "onset_above_band_gap_eV": 0.1, "onset_of_direct_absorption_at_10_per_μm_eV": 4.25, "direct_absorption_at_589_nm_per_μm": 0, "efficiency_of_an_ideal_solar_cell_0.5_μm_thick_by_direct_absorption_percent": 0.3}, "ground_state": {"method": "r²SCAN+rVV10", "program": "dft", "energy_above_hull_meV_per_atom": 34, "magnetic_order": "none"}, "notes_on_the_results": {"notes": ["Every transition is moved up by 0.76 eV, which makes the least direct gap 3.71 eV, as in HSE06. The band gap in HSE06 is 3.68 eV, and without phonons nothing is absorbed between the two.", "The transition across r²SCAN+rVV10's least direct gap, at the zone-boundary point k = (1, 0, −0.5), is weak: its Kane energy 2|p|²/m is 0.01 eV, as a mean over polarisations. The first transition at that point whose mean Kane energy is 1 eV or more lies 1.40 eV higher.", "Some polarisation reaches 1 per μm at 3.75 eV, and each has done so by 4.45 eV. But they don't all reach it at once until 4.63 eV.", "Up to 11 eV, the mean ε₂, smoothed by 0.1 eV, has peaks of 4.0 at 4.7 eV, 4.1 at 6.2 eV and 9.5 at 8.1 eV.", "Spin–orbit coupling, which is left out, narrows the band gap by 0.05 eV, but hardly changes the least direct one."]}, "run_times": {"this_property": ["HSE06 single point with band energies (6 atoms, 42 k-points, bands at 6 k-points): 26 s on 16 vCPUs (Intel Xeon).", "r²SCAN+rVV10 single point with independent-particle optics (6 atoms, 90 k-points, 80 bands, k·p interpolation between the k-points): 63 s on 4 vCPUs (Intel Xeon).", "r²SCAN+rVV10 single point with independent-particle optics (6 atoms, 90 k-points, 1 k-point for the optics, 26 empty bands): 30 s on 4 vCPUs (Intel Xeon).", "Together these used 13 vCPU-minutes."]}}